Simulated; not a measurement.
{"formula": "BaTe4O9", "space_group": "C2/c", "property": "relaxed structure and ground state", "method": {"name": "r²SCANh", "program": "dft", "in_general": "The crystal is relaxed with density functional theory in a plane-wave PAW code, using r²SCANh, a hybrid of r²SCAN with a tenth of exact exchange, with spin. DFT starts from a learned potential's guess (PET-MAD or PET-OMat) where that lies near the starting structure, and from the starting structure too where the guess goes far. A few collinear magnetic orders are tried wherever a moment survives, and the relaxation keeps the starting symmetry unless such an order lowers it. All this is at 0 K, for perfectly ordered crystals, without zero-point energy, spin–orbit coupling, a Hubbard U or long-range dispersion forces. Here r²SCAN relaxes each crystal first and searches its magnetic orders. r²SCANh then relaxes it again on a coarser k-mesh, and its energy is corrected to the usual mesh by the change that r²SCAN shows between the two. That leaves an error of about 2 meV per atom in an insulator, and up to 20 in a metal. Where both functionals give a crystal no moments and a gap of over 0.15 eV, and r²SCAN shows that the coarser mesh displaces its structure, that is corrected in the same way."}, "structure": {"cell": {"a": 19.66, "b": 4.548, "c": 23.246, "beta": 113.31}, "sites": [["Ba", "8f", 0.2087, 0.2203, 0.1596], ["Te", "8f", 0.0401, 0.3209, 0.6528], ["Te", "8f", 0.0826, 0.3462, 0.5081], ["Te", "8f", 0.1129, 0.1751, 0.2811], ["Te", "8f", 0.1971, 0.0167, 0.4498], ["O", "8f", 0.0063, 0.4988, 0.0566], ["O", "8f", 0.0606, 0.2878, 0.1823], ["O", "8f", 0.0907, 0.2098, 0.7456], ["O", "8f", 0.113, 0.259, 0.4353], ["O", "8f", 0.126, 0.2604, 0.6412], ["O", "8f", 0.1363, 0.3162, 0.0322], ["O", "8f", 0.1672, 0.0594, 0.8606], ["O", "8f", 0.2028, 0.2388, 0.2764], ["O", "8f", 0.2386, 0.1777, 0.5505]], "relaxed_in": "r²SCANh", "starting_structure": "a measured one from the Crystallography Open Database", "before_relaxation": {"space_group": "C2/c", "cell": {"a": 19.535, "b": 4.51, "c": 23.302, "beta": 112.96}, "sites": [["Ba", "8f", 0.2089, 0.2107, 0.1594], ["Te", "8f", 0.0375, 0.3275, 0.6524], ["Te", "8f", 0.0836, 0.3452, 0.5083], ["Te", "8f", 0.1106, 0.1676, 0.2807], ["Te", "8f", 0.1973, 0.0111, 0.4479], ["O", "8f", 0.006, 0.4947, 0.0564], ["O", "8f", 0.0568, 0.2752, 0.182], ["O", "8f", 0.0871, 0.2217, 0.7457], ["O", "8f", 0.112, 0.2554, 0.4341], ["O", "8f", 0.125, 0.2687, 0.6415], ["O", "8f", 0.1365, 0.3125, 0.0308], ["O", "8f", 0.1646, 0.0807, 0.8602], ["O", "8f", 0.2016, 0.2295, 0.2758], ["O", "8f", 0.2388, 0.1763, 0.5533]]}}, "values": {"volume_Å3_per_atom": 17.04, "density_g_per_cm3": 5.51, "formation_energy_eV_per_atom": -1.433, "band_gap_eV": 4.29, "least_direct_gap_eV": 4.4, "magnetic_order": "none"}, "measured": ["Measured at an unlisted temperature: a = 19.535 Å, b = 4.510 Å, c = 23.302 Å and β = 112.96° (Johnston and Harrison, Journal of the American Chemical Society, 2002; COD 4114761). The relaxed volume is 1.0% larger. In the measured cell, the relaxed fractional coordinates put every atom within 0.11 Å of its measured place."], "notes_on_the_results": {"notes": ["Relaxed BaTe₄O₉: space group C2/c, 56 atoms in the primitive cell, 17.04 Å³ per atom, 5.51 g/cm³", "Neighbours: Ba has 9 O at 2.66 to 3.35 Å [1 more O at 3.69 Å]. Te1 and Te3 have 4 O at 1.83 to 2.22 Å. Te2 and Te4 have 4 O (3 at 1.82 to 2.04 and 1 at 2.28 to 2.32 Å). O1 has 3 Te (1 at 1.93, 1 at 2.22 and 1 at 2.32 Å). O2 and O9 have 2 Te (1 at 1.88 to 1.89 and 1 at 2.17 to 2.28 Å) (102 to 123° apart) and 1 Ba at 3.17 to 3.35 Å. O3 and O4 have 2 Te at 1.90 to 2.05 Å (119 to 128° apart). O5 has 1 Te at 1.83 Å and 2 Ba at 2.66 and 2.80 Å. O6 has 1 Te at 1.82 Å and 1 Ba at 2.77 Å. O7 has 2 Te at 1.95 and 2.03 Å (135° apart) and 1 Ba at 2.84 Å. O8 has 1 Te at 1.84 Å and 3 Ba (1 at 2.76, 1 at 2.83 and 1 at 2.96 Å).", "Formation energy: −1.433 eV per atom, from bcc Ba (space group Im-3m), trigonal Te (space group P3_121) and O₂ molecules.", "Magnetism: no moments.", "r²SCAN had relaxed the crystal to 17.14 Å³ per atom.", "Band gap (r²SCANh): 4.29 eV, indirect, from the zone-boundary point k = (0.5, 0.5, 0) to the zone-boundary point k = (1, 0, 0). The least direct gap is 4.40 eV, at a point near k = (0.16, 0.52, −0.08). On this structure r²SCAN's gap is 3.60 eV, and its least direct gap is 3.70 eV. Here k is in the reciprocal axes of the conventional cell."]}, "run_times": {"this_calculation": ["The learned potential PET-MAD, first guess at the structure, which DFT may not use (56 atoms): 16 s on 4 vCPUs (AMD EPYC).", "r²SCAN single point, 3 runs (56 atoms): from 26 s to 47 s (both of those: 48 k-points) on 16 vCPUs, summing to 2.0 min.", "r²SCAN single point (56 atoms, 5 k-points): 19 s on 4 vCPUs (AMD EPYC).", "r²SCAN relaxation (56 atoms, 12 k-points, 9 steps): 34 s on 16 vCPUs (AMD EPYC).", "r²SCANh relaxation (56 atoms, 5 k-points, 7 steps): 2.0 min on 32 vCPUs (AMD EPYC).", "r²SCAN single point with band energies, 2 runs (56 atoms, 12 k-points): 47 s (bands at 28 k-points) and 51 s (bands at 41 k-points) on 16 vCPUs (Intel Xeon).", "r²SCANh single point with band energies (56 atoms, 12 k-points, bands at 3 k-points): 82 s on 32 vCPUs (AMD EPYC).", "Together these used 3.0 vCPU-hours."]}}